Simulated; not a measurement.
{"formula": "CePuP2", "space_group": "R-3m", "property": "relaxed structure and formation energy", "method": {"name": "r²SCAN", "program": "dft", "known_error": "On compounds of Pa to Cm in our tests, with or without rVV10, it missed over 50 measured formation enthalpies by 0.07 to 0.08 eV per atom and 147 volumes by 2.2% on average."}, "notes": ["A learned potential took the relaxation's first steps, and DFT finished it. No distortion of lower symmetry was looked for, except any that an order of spins or orbitals brings, so the crystal may be unstable against one.", "The values with spin–orbit coupling rest on a further run, with no atom moved and the spins started along c. All the others leave it out. With Pa to Cm we haven't tested the coupling's effect on the formation energy against measurement, and it can differ much between functionals and between programs.", "The hull is built from a list of measured and predicted phases of these elements, in the same method. Most of those were relaxed by a learned potential and then loosely by DFT, which in a few left the potential's cell as it was.", "In our tests the cohesive energies of Th to Cm missed by up to 1 eV per atom.", "The density takes Pu's mass number as 244.", "The states at the Fermi level are averaged over about 0.1 eV.", "Our list of phases has no other structure of this formula, so none was compared.", "r²SCAN leaves the 4f electron of trivalent Ce at the Fermi level, which can make an insulator a metal. A partly filled 4f shell has several states in r²SCAN, and a calculation can end in one that is up to 0.1 eV per atom above the lowest.", "A partly filled 5f shell has several states in r²SCAN, and a calculation can end in one that is up to 0.1 eV per atom above the lowest, with another gap and another ranking of the magnetic orders. In our tests, r²SCAN's volumes for metals with moments on plutonium ran from 6% too small to 10% too large.", "The moments on plutonium are the spins alone, without the orbital moment, which opposes the spin and is usually as large or larger. The real moments on plutonium, and their order, may be quite different, and in many such metals they vanish. With five 5f electrons plutonium's real moment is about 1 μB at most, and with six it is zero, so a larger spin here doesn't mean a larger real moment.", "Plutonium has no stable isotope, so this crystal is radioactive.", "DFT can miss strong correlation in the 5f bands of plutonium, so the real states at the Fermi level may be quite different.", "r²SCAN can give a metal moments that are too large, or that the real one lacks, and can choose the wrong order.", "The moment on Ce is the spin alone, without the orbital moment, which opposes the spin and is usually larger."], "caution": "Some of these results are doubtful; see the notes after them.", "structure": {"cell": {"a": 4.101, "c": 20.111}, "sites": [["Ce", "3a", 0, 0, 0], ["Pu", "3b", 0, 0, 0.5], ["P", "6c", 0, 0, 0.248]], "relaxed_in": "r²SCAN", "before_relaxation": {"source": "a calculated one from the Alexandria database", "left_out_as_compressed": true, "compared_with": "the relaxed cell, which is over 3% larger"}}, "values": {"formation_energy_eV_per_atom": -1.632, "energy_above_hull_meV_per_atom": 0, "cohesive_energy_eV_per_atom": 5.13, "band_gap_eV": 0.0, "states_at_fermi_level_per_eV_per_atom": 1.44, "unenhanced_sommerfeld_coefficient_mJ_per_K2_per_mol_of_atoms": 3.4, "density_g_per_cm3": 7.59, "volume_Å3_per_atom": 24.41, "magnetic_order": "ferromagnetic", "kind_of_order_is_decided_in_this_method": false, "net_moment_μB_per_formula_unit": 5.85, "formation_energy_with_spin_orbit_eV_per_atom": -1.638, "band_gap_with_spin_orbit_eV": 0.0, "states_at_fermi_level_with_spin_orbit_per_eV_per_atom": 1.58, "dimensions_of_bonding": 3, "is_polar": false, "nearest_neighbours_Å": {"Pu–P": 2.88, "Ce–P": 2.92}, "neighbours": {"Ce": "6 P at 2.92 Å [CeP₆ octahedron]", "Pu": "6 P at 2.88 Å [PuP₆ octahedron]", "P": "3 Pu at 2.88 Å and 3 Ce at 2.92 Å"}, "lowest_mixture_of_other_formulas": [{"formula": "Ce5Pu3P8", "space_group": "R-3m", "share_of_atoms": 0.8, "formation_energy_eV_per_atom": -1.662, "structure_is_from": "Alexandria"}, {"formula": "PuP", "space_group": "Fm-3m", "share_of_atoms": 0.2, "formation_energy_eV_per_atom": -1.485, "structure_is_from": "the Materials Project"}], "energy_above_that_mixture_meV_per_atom": -5}, "notes_on_the_results": {"notes": ["Through its 6 P, Ce shares edges with 6 Ce and 6 Pu, and corners with 6 Pu. Through its 6 P, Pu shares edges with 6 Ce and 6 Pu, and corners with 6 Ce.", "The formation energy is relative to fcc Ce, distorted δ-Pu (not its usual form, antiferromagnetic in r²SCAN, unlike the real metal) and black P (measured enthalpies usually start from red P or else from white P, which lies higher).", "The relaxed crystal is itself among the listed phases, one from Alexandria.", "The magnetic order is undecided, since the lowest states are too close to rank with confidence."]}, "run_times": {"relaxation_and_ground_state": ["The learned potential PET-OMat, first guess at the structure, which DFT may not use (4 atoms): 13 s on 4 vCPUs (Intel Xeon).", "r²SCAN single point, 5 runs (spin-polarised): from 34 s (4 atoms, 108 k-points) to 1.8 min (8 atoms, 256 k-points, light settings) on 4 vCPUs (Intel Xeon), summing to 6.3 min.", "r²SCAN single point, 8 runs (spin-polarised): from 37 s (16 atoms, 128 k-points, light settings) to 31 min (8 atoms, 420 k-points) on 16 vCPUs, summing to 76 min.", "r²SCAN single point (16 atoms, 512 k-points, spin-polarised): 48 min on 32 vCPUs (Intel Xeon).", "r²SCAN relaxation, 4 runs (spin-polarised): from 46 s (4 atoms, 500 k-points, 8 steps) to 25 min (8 atoms, 420 k-points, 4 steps) on 16 vCPUs (Intel Xeon), summing to 44 min.", "r²SCAN relaxation, 3 runs (spin-polarised, 6 steps): from 19 min (8 atoms, 1,024 k-points) to 97 min (16 atoms, 512 k-points) on 32 vCPUs (Intel Xeon), summing to 2.3 h.", "r²SCAN relaxation, with its SCF unconverged, 4 runs (spin-polarised): from 46 s (8 atoms, 224 k-points) to 35 min (16 atoms, 512 k-points) on 16 vCPUs, summing to 47 min.", "r²SCAN single point, with its SCF unconverged (16 atoms, 512 k-points, spin-polarised): 36 min on 16 vCPUs (Intel Xeon).", "r²SCAN single point with band energies (4 atoms, 2,048 k-points, bands at 213 k-points, spin-polarised): 60 s on 16 vCPUs (Intel Xeon).", "r²SCAN single point with density of states (4 atoms, 1,372 k-points, spin-polarised): 47 s on 16 vCPUs (Intel Xeon).", "r²SCAN+SOC single point with density of states (4 atoms, 1,372 k-points): 5.4 min on 16 vCPUs (Intel Xeon).", "Together these used 156 vCPU-hours."]}}